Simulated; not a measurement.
{"formula": "Rb3GdF6", "space_group": "C2", "property": "magnetic ground state among collinear orders", "method": {"name": "r²SCAN", "program": "dft", "known_error": "On compounds whose moments are Gd's in our tests, it told rightly whether a magnet has a net moment or is an antiferromagnet in 74 of 88, and gave a net moment to 14 of the 68 antiferromagnets. Its competing phases and elements may have used any of our builds. Put on one zero, their energies agreed within 0.13 meV per atom in nine of ten, but about one magnetic run in fifty ended in another state."}, "notes": ["The moments are spins alone, and a site's is that within a sphere whose radius is about 0.4 of its atom's shortest bond.", "The gap of a halide in r²SCAN is typically 25 to 35% too narrow, by our tests."], "caution": "Some of these results are doubtful; see the notes after them.", "values": {"magnetic_order": "ferromagnetic", "kind_of_order_is_decided_in_this_method": false, "net_moment_μB_per_formula_unit": 7.0, "magnetisation_T": 0.38, "site_moments_μB": {"Gd": 6.84}}, "structure": {"cell": {"a": 11.445, "b": 6.678, "c": 6.781, "beta": 124.28}, "sites": [["Rb", "2a", 0, 0, 0], ["Rb", "4c", 0.2465, 0.9857, 0.7262], ["Gd", "2b", 0, 0.5034, 0.5], ["F", "4c", 0.0681, 0.2651, 0.3577], ["F", "4c", 0.0712, 0.7259, 0.3454], ["F", "4c", 0.2149, 0.5374, 0.8331]], "relaxed_in": "r²SCAN", "starting_structure": "a calculated one from the Alexandria database"}, "ground_state": {"method": "r²SCAN", "program": "dft", "energy_above_hull_meV_per_atom": 30}, "notes_on_the_results": {"notes": ["The lowest orders that were compared lie within 1 meV per magnetic atom of each other, so in this method the crystal would order only below about 10 K, if at all, unless other pairs of spins couple more strongly.", "Another structure of this formula, one built by analogy in space group P2_1/c, lies 8 meV per atom below the crystal.", "The magnetic order is undecided, since the lowest states are too close to rank with confidence. One of them has opposed spins and no net moment, and the values are for another.", "This is the lowest state found from six collinear starts. With the full k-points, and relaxed only where that promised a gain, the best other state, in which the share of Gd–Gd pairs that are opposed is all at 6.63 Å and 1/3 at 6.79 Å, lies within 0.1 meV per Gd of it. The gap depends on the order: in r²SCAN and on the same k-points, another state, with opposed spins and no net moment, has a gap that is 0.05 eV wider."]}}